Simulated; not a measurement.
{"formula": "Cs2CeS3", "space_group": "Cmcm", "property": "band gap under pressure", "method": {"name": "r²SCAN+rVV10, from cells of slightly less and more volume with the shape and atoms relaxed, at 0 K", "program": "dft", "known_error": "In our tests of r²SCAN on nine mostly stiff crystals without moments, the gap's dE/d ln V was on average 1.0 eV from the measured one and its dE/dP 7 meV per GPa, though a soft crystal's error per GPa can be many times that."}, "notes": ["The remaining notes are on the crystal's structure and ground state.", "r²SCAN leaves the 4f electron of trivalent Ce at the Fermi level, which can make an insulator a metal. A partly filled 4f shell has several states in r²SCAN, and a calculation can end in one that is up to 0.1 eV per atom above the lowest.", "The gap in r²SCAN+rVV10 is typically 20 to 30% too narrow, by our tests."], "caution": "Some of these results are doubtful; see the notes after them.", "values": {"gap_slope_with_pressure_meV_per_GPa": 15.0, "gap_slope_with_log_volume_eV": -0.32, "least_direct_gap_slope_with_log_volume_eV": -0.29, "hydrostatic_bulk_modulus_GPa": 21.2}, "structure": {"cell": {"a": 12.908, "b": 9.283, "c": 7.364}, "sites": [["Cs", "8g", 0.1588, 0.1608, 0.25], ["Ce", "4c", 0, 0.5895, 0.25], ["S", "4c", 0, 0.8598, 0.25], ["S", "8e", 0.3619, 0, 0]], "relaxed_in": "r²SCAN+rVV10", "starting_structure": "a calculated one from the Alexandria database"}, "ground_state": {"method": "r²SCAN+rVV10", "program": "dft", "energy_above_hull_meV_per_atom": 65, "band_gap_eV": 1.39, "magnetic_order": "none"}, "notes_on_the_results": {"notes": ["With 2% less and more volume (steps of 0.02 in ln V), and the shape and atoms relaxed, the pressure changes by +0.44 and −0.41 GPa, which is a bulk modulus of 21.2 GPa. Each 1% of volume changes a by 0.52%, b by 0.16% and c by 0.32%.", "The r²SCAN+rVV10 gap changes by +6 meV when squeezed and by −6 meV when stretched, so dE/d ln V is −0.32 eV and dE/dP is 15.0 meV per GPa.", "The least direct gap changes by +4 meV when squeezed and by −7 meV when stretched, so its dE/d ln V is −0.29 eV and its dE/dP is 13.8 meV per GPa.", "A slope of under 1 eV in the volume is within the method's error, so even its sign is unsure.", "The remaining notes are on the crystal's structure and ground state.", "Its Ce comes out tetravalent, with no moment, which is doubtful in a compound without N, O, F or Cl: in our tests Ce was trivalent in all 30 such compounds that had a gap and a measured structure, though most of their formulas ask for that. So the real crystal, if it exists, may have moments on Ce, and then a narrower gap or none, whatever the method's usual error."]}, "run_times": {"this_property": ["r²SCAN+rVV10 relaxation in a fixed cell, 6 runs (12 atoms, 105 k-points): from 8 s (1 step) to 21 s (4 steps) on 16 vCPUs (Intel Xeon), summing to 93 s.", "r²SCAN+rVV10 single point with band energies, 3 runs (12 atoms, bands at 26 k-points): from 7 s to 14 s (both of those: 3×3×3 k-mesh) on 16 vCPUs (Intel Xeon), summing to 29 s.", "Together these used 33 vCPU-minutes."]}}